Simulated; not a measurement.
{"formula": "Li3OsO4", "space_group": "P2/c", "property": "a calculation that gave no result", "of": {"calculation": "magnetocrystalline anisotropy", "settings": {"functional": "r2SCAN", "self-consistent": false}}, "method": {"name": "magnetocrystalline anisotropy, for the crystal as relaxed in r²SCAN", "program": "dft"}, "notes": ["The remaining notes are on the crystal's structure and ground state.", "With spin–orbit coupling a gap in r²SCAN is usually too narrow, so it needn't be nearer the real one than the gap without.", "The magnetic orders were compared without spin–orbit coupling, which is strong on Os, and can change which is lowest.", "r²SCAN can choose the wrong magnetic order, or give one to a crystal that really has none."], "caution": "The crystal's structure or ground state is in some doubt; see the notes after the results.", "structure": {"cell": {"a": 5.088, "b": 5.909, "c": 5.105, "beta": 109.88}, "sites": [["Li", "2e", 0, 0.0949, 0.25], ["Li", "2e", 0, 0.6392, 0.25], ["Li", "2f", 0.5, 0.8834, 0.25], ["Os", "2f", 0.5, 0.3575, 0.25], ["O", "4g", 0.2575, 0.1376, 0.0186], ["O", "4g", 0.2742, 0.39, 0.4963]], "relaxed_in": "r²SCAN", "starting_structure": "a calculated one from the Open Quantum Materials Database"}, "ground_state": {"method": "r²SCAN", "program": "dft", "energy_above_hull_meV_per_atom": 9, "magnetic_order": "antiferromagnetic"}, "notes_on_the_results": {"notes": ["The anisotropy is not settled, since second variation couldn't be solved, and self-consistent runs alone aren't made for an order of so low a symmetry. The finest k-mesh has 36 points, with a smearing of 0.05 eV.", "The remaining notes are on the crystal's structure and ground state.", "The crystal lies 9 meV per atom above another structure of this formula, one from our own calculations in space group P-1.", "Without a U, the gap in r²SCAN of a compound with moments on an open d shell can be several times too narrow."]}, "run_times": {"this_calculation": ["r²SCAN single point with force-theorem magnetic anisotropy, stopped by an error (32 atoms, 36 k-points, spin-polarised): 25 s on 16 vCPUs (Intel Xeon).", "r²SCAN single point (32 atoms, 36 k-points, spin-polarised): 6 s on 16 vCPUs (AMD EPYC).", "pymatgen, Ewald sums of magnetic dipoles: 1 s on 4 vCPUs (AMD EPYC).", "Together these used 8.3 vCPU-minutes."]}}